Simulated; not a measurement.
{"formula": "Ba2HgBi2", "space_group": "Cmc2_1", "property": "plasma frequency and Fermi velocity", "method": {"name": "r²SCAN+rVV10", "program": "The DFT code and BoltzTraP2 26.3.1", "known_error": "In our tests on 28 metals, its plasma frequencies missed the measured ones by 13% in the median and were mostly too high, most of all in the magnets Fe and FeSn, at 1.7 and 2.6 times the measured."}, "caution": "Some of these results are doubtful; see the notes after them.", "structure": {"cell": {"a": 5.027, "b": 18.571, "c": 8.366}, "sites": [["Ba", "4a", 0, 0.0246, 0], ["Ba", "4a", 0, 0.208, 0.3311], ["Hg", "4a", 0, 0.4109, 0.1597], ["Bi", "4a", 0, 0.1691, 0.7435], ["Bi", "4a", 0, 0.4299, 0.7858]], "relaxed_in": "r²SCAN+rVV10", "starting_structure": "a calculated one from the Open Quantum Materials Database"}, "values": {"plasma_frequency_eV": null, "rms_fermi_velocity_1e5_m_per_s": null, "resistivity_times_mean_free_path_1e-16_ohm_m2": null}, "ground_state": {"method": "r²SCAN+rVV10", "program": "dft", "energy_above_hull_meV_per_atom": 23, "magnetic_order": "none"}, "notes_on_the_results": {"notes": ["BoltzTraP2 interpolated the bands from 648 irreducible k-points. The sums over the Fermi surface are at 300 K, without spin–orbit coupling. The plasma frequency is Drude's, unscreened. All electrons are taken to have one mean free path λ, which isn't calculated. Correlations that make electrons heavier are left out. The figures below failed a check, so they are only a guide, and aren't given as values.", "The plasma frequency is 0.17 eV along b, 0.14 along a and 0.12 along c, with a root mean square of 0.15. The root-mean-square velocity is 3.12 × 10⁵ m/s. On their own k-mesh, these sums have 0.003 states per eV and atom at the Fermi level.", "The resistivity times λ is 6700 × 10⁻¹⁶ Ω m² along b, 7300 along a and 11000 along c, with a harmonic mean of 8000. A product of over 999 isn't given as a value, since it is only rough, and the k-mesh's noise can make it far too low.", "With under 0.02 states per eV and atom at the Fermi level the sums are unsure, since the k-meshes may miss or misjudge such small pockets of carriers. The valence and conduction bands overlap by next to nothing, if at all, so the number of carriers depends strongly on the temperature.", "A plasma frequency under 0.2 eV may be mostly the k-mesh's noise.", "The remaining notes are on the crystal's structure and ground state.", "The crystal lies 23 meV per atom above another structure of this formula, one from Alexandria in space group Pbcm.", "The ground state's bands, in r²SCAN+rVV10, touch or overlap only slightly, and that functional can close a real gap."]}, "run_times": {"this_property": ["r²SCAN+rVV10 single point with band energies, 7 runs (10 atoms, 144 k-points): from 13 s (bands at 120 k-points) to 89 s (bands at 648 k-points) on 16 vCPUs, summing to 5.0 min.", "BoltzTraP2, band interpolation and Boltzmann transport, 4 runs (10 atoms, 5 bands): from 2 s (45 irreducible k-points) to 3 s (648 irreducible k-points) on 4 vCPUs (Intel Xeon), summing to 9 s.", "Together these used 81 vCPU-minutes."]}}